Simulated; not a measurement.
{"formula": "Ti8C3ON3", "space_group": "R-3m", "property": "relaxed structure and formation energy", "method": {"name": "r²SCAN", "program": "dft", "known_error": "On compounds other than oxides and halides in our tests, it missed measured formation enthalpies by 0.06 eV per atom and volumes by 1.6% on average. Its competing phases and elements may have used any of our builds. Put on one zero, their energies agreed within 0.13 meV per atom in nine of ten, but about one magnetic run in fifty ended in another state."}, "notes": ["A learned potential took the relaxation's first steps, and DFT finished it. No distortion of lower symmetry was looked for, except any that an order of spins or orbitals brings, so the crystal may be unstable against one.", "The hull is built from a list of measured and predicted phases of these elements, in the same method. Most of those were relaxed by a learned potential and then loosely by DFT, which in a few left the potential's cell as it was.", "In our tests the cohesive energies of 22 transition metals missed by 0.4 eV per atom on average, and a compound carries its elements' errors in proportion.", "The states at the Fermi level are averaged over about 0.1 eV.", "A label such as Ti1 counts that element's sites, in the structure's order.", "The formation energy is relative to ω-Ti (lower in r²SCAN than its usual form), graphite, O₂ molecules and N₂ molecules.", "Our list of phases has no other structure of this formula, so none was compared."], "structure": {"cell": {"a": 6.042, "c": 14.72}, "sites": [["Ti", "6c", 0, 0, 0.2485], ["Ti", "18h", 0.1652, 0.8348, 0.5824], ["C", "9d", 0.5, 0, 0.5], ["O", "3b", 0, 0, 0.5], ["N", "9e", 0.5, 0, 0]], "relaxed_in": "r²SCAN", "before_relaxation": {"source": "a calculated one from the Alexandria database", "space_group": "R-3m", "cell": {"a": 6.063, "c": 14.803}, "sites": [["Ti", "6c", 0, 0, 0.2486], ["Ti", "18h", 0.1646, 0.8354, 0.5821], ["C", "9d", 0.5, 0, 0.5], ["O", "3b", 0, 0, 0.5], ["N", "9e", 0.5, 0, 0]]}}, "values": {"formation_energy_eV_per_atom": -1.572, "energy_above_hull_meV_per_atom": 75, "cohesive_energy_eV_per_atom": 6.74, "band_gap_eV": 0.0, "states_at_fermi_level_per_eV_per_atom": 0.58, "unenhanced_sommerfeld_coefficient_mJ_per_K2_per_mol_of_atoms": 1.36, "density_g_per_cm3": 5.11, "volume_Å3_per_atom": 10.34, "magnetic_order": "none", "dimensions_of_bonding": 3, "is_polar": false, "nearest_neighbours_Å": {"Ti–O": 2.11, "Ti–C": 2.12, "Ti–N": 2.13}, "neighbours": {"Ti1": "3 C at 2.12 Å and 3 N at 2.15 Å [TiC₃N₃ octahedron]", "Ti2": "1 O at 2.11 Å, 2 C at 2.13 Å, 2 N at 2.13 Å and 12 Ti at 2.98 to 3.05 Å", "C": "6 Ti (2 at 2.12 and 4 at 2.13 Å)", "O": "6 Ti at 2.11 Å", "N": "6 Ti (4 at 2.13 and 2 at 2.15 Å)"}, "lowest_mixture_of_other_formulas": [{"formula": "Ti6C3N2", "space_group": "C2/m", "share_of_atoms": 0.489, "formation_energy_eV_per_atom": -1.376, "structure_is_by_analogy": true}, {"formula": "Ti2CO", "space_group": "R-3m", "share_of_atoms": 0.267, "formation_energy_eV_per_atom": -1.957, "structure_is_from": "our own calculations"}, {"formula": "Ti6N5", "space_group": "C2/m", "share_of_atoms": 0.244, "formation_energy_eV_per_atom": -1.854, "structure_is_from": "Alexandria"}], "energy_above_that_mixture_meV_per_atom": 75}, "notes_on_the_results": {"notes": ["Through its 3 C and 3 N, Ti1 shares edges with 12 Ti, and corners with 6 Ti (Ti–C/N–Ti 180°). Through its 2 C, 1 O and 2 N, Ti2 shares edges with 8 Ti, and corners with 9 Ti (Ti–N/C/O–Ti 91 to 180°).", "No lower state came from starting with parallel or opposed spins."]}, "run_times": {"relaxation_and_ground_state": ["The learned potential PET-MAD, first guess at the structure, which DFT may not use (15 atoms): 11 s on 4 vCPUs (AMD EPYC).", "r²SCAN single point, 7 runs (15 atoms): from 6 s (6×6×6 k-mesh, light settings) to 43 s (6×6×6 k-mesh, spin-polarised, light settings) on 4 vCPUs, summing to 2.5 min.", "r²SCAN single point, 4 runs (spin-polarised, light settings): from 8 s (30 atoms, 108 k-points) to 12 s (15 atoms, 6×6×6 k-mesh) on 16 vCPUs (AMD EPYC), summing to 40 s.", "r²SCAN relaxation, 2 runs (15 atoms): 8 s (6×6×6 k-mesh, 5 steps) and 10 s (8×8×8 k-mesh, 4 steps) on 16 vCPUs (AMD EPYC).", "r²SCAN single point with band energies (15 atoms, 7×7×7 k-mesh, bands at 162 k-points): 6 s on 16 vCPUs (AMD EPYC).", "Together these used 28 vCPU-minutes."]}}